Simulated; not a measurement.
{"formula": "PdZr2Te4", "space_group": "C2/m", "property": "optical response and colour of a metal", "method": {"name": "r²SCAN+rVV10", "program": "dft", "known_error": "In our tests on 21 metals, its reflectance near 633 nm missed the measured one by 4 percentage points in the median, but by 19 to 28 in copper, TiN and AuAl₂, and in an earlier test by 38 in VN."}, "notes": ["The spectrum is that of independent particles, without local fields or spin–orbit coupling. The free electrons' damping isn't calculated, but taken as 0.1 eV. The transitions between bands are smeared by 0.1 eV, and their lifetimes, which would smooth peaks and dips, are left out.", "A reflectance is a flat surface's at normal incidence, and the colour is that of its mirror reflection in daylight. They and ε are means over polarisations. The film is free-standing and has that mean ε, and the sunlight is AM1.5G. The sphere is far smaller than the wavelength, and a value for a range is a mean over photon energy. The dip is the lowest clear local minimum from 390 to 750 nm, and its place is only rough.", "The lowest plasmon is taken as the first energy at which ε₁ rises through zero with an ε₂ under 2, or under 5 if that zero is sharp. The strongest peak of energy loss can lie far higher. Over 8 eV ε₁ often grazes zero, so the plasmon can be many eV wide, and another zero could have counted. Its energy hasn't been tested against measurement."], "structure": {"cell": {"a": 14.947, "b": 4.014, "c": 6.907, "beta": 117.4}, "sites": [["Pd", "2a", 0, 0, 0], ["Zr", "4i", 0.248, 0, 0.2557], ["Te", "4i", 0.1156, 0, 0.4563], ["Te", "4i", 0.3819, 0, 0.0543]], "relaxed_in": "r²SCAN+rVV10", "starting_structure": "a calculated one from the Alexandria database"}, "values": {"unscreened_plasma_energy_of_free_electrons_eV": 2.05, "least_unscreened_plasma_energy_over_polarisations_eV": 1.83, "polarisation_of_plasmon_and_onset": "in the direction in which the crystal conducts best", "lowest_plasmon_eV": 17.63, "interband_onset_eV": null, "reflectance_percent": {"450 nm": 35, "550 nm": 40, "633 nm": 41, "650 nm": 41}, "permittivity_at_633_nm": {"ε1": 4.9, "ε2": 13}, "dip_in_reflectance": {"wavelength_nm": 440, "reflectance_percent": 34}, "interband_ε2": {"0.5 eV": 39, "0.75 eV": 34, "1 eV": 30, "1.25 eV": 18, "1.5 eV": 12, "2 eV": 13, "3 eV": 10, "5 eV": 8.0}, "colour_CIELAB": {"L*": 69, "a*": 0, "b*": 6, "C*": 6}, "sunlight_absorbed_by_an_opaque_piece_percent": 55, "daylight_through_a_10_nm_film_percent": 37, "width_of_hyperbolic_range_eV": 0.0, "absorption_of_a_small_sphere_in_water_um2_per_um3": {"400 to 700 nm": 15, "700 to 1350 nm": 7.7}, "mean_interband_ε2_from_800_to_2500_nm": 26}, "ground_state": {"method": "r²SCAN+rVV10", "program": "dft", "energy_above_hull_meV_per_atom": 43, "magnetic_order": "none"}, "notes_on_the_results": {"notes": ["The free electrons' plasma energy is 2.05 eV (2.2 along a, 2.1 along b and 1.8 perpendicular to the ab plane). The plasmon is given for light polarised in the direction in which the crystal conducts best. That polarisation's ε₁ first rises through zero at 0.33 eV, but with an ε₂ of 54 that is too damped to count as a plasmon. The lowest zero that is sharp, or has little loss, is the plasmon at 17.63 eV.", "Up to 8 eV, the mean ε₂ of the transitions between bands has a local peak of 11 at 3.5 eV. For light polarised in the direction in which the crystal conducts best, the ε₂ of the transitions between bands is already over 1 at 0.3 eV, the lowest energy that is looked at, so no onset is given. A clear window, in which it stays under 1 just above the plasmon, is looked for only where the plasmon lies under 5 eV.", "The absorption of a small sphere of it in water has no strong, clear peak between 0.5 and 5 eV, but rises to 51 μm² per μm³ by 5 eV. The sphere's plasmon needs ε₁ near −3.5 and a small ε₂.", "From 5.35 eV to 6.34 eV, ε₁ is negative for one polarisation and positive for another, and that is the widest of several such stretches. But to count as hyperbolic it has to be larger in size than ε₂ in both, and no such range is 0.05 eV wide. Within that stretch it comes nearest at 5.52 eV, where ε is −0.57 + 7.0i along b and 1.2 + 7.2i at 26° from c."]}, "run_times": {"this_property": ["r²SCAN+rVV10 single point with independent-particle optics (7 atoms, 384 k-points, 120 bands, k·p interpolation between the k-points): 50 s on 16 vCPUs (AMD EPYC)."]}}